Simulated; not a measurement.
{"formula": "TiNbO4", "space_group": "I4_1md", "property": "effective masses", "method": {"name": "r²SCAN+U without spin–orbit coupling or phonons, as the bare bands' conductivity masses, averaged over each edge's carriers at 300 K", "program": "The DFT code and BoltzTraP2 26.3.1"}, "notes": ["A carrier's mass is the harmonic mean over directions.", "The distance to the next band is the least at one k-point, among the states within 0.1 eV of the edge.", "The masses are averaged over magnetic domains.", "The moments are held in their order, which a real crystal may have lost at 300 K. Another order, even of nearly the same energy, can halve or double a heavy mass.", "Values are capped at 50 mₑ. A heavier mass is only rough, and the interpolation's noise can make it far too light.", "These masses can depend strongly on the U, and with the same U two codes differed by a quarter in one of our tests. Real carriers in such a crystal may hop as small polarons, which are left out.", "The remaining notes are on the crystal's structure and ground state.", "r²SCAN+U can choose the wrong magnetic order, or give one to a crystal that really has none.", "A U can give moments to a compound with one d electron that really has none, as it does the metal SrVO₃, and VO₂, whose ions really pair."], "caution": "Some of these results are doubtful; see the notes after them.", "values": {"electron_mass_mₑ": 1.7, "electron_masses_by_direction_mₑ": {"in the ab plane": 1.4, "along c": 3.4}, "electron_density_of_states_mass_mₑ": 5.1, "effective_density_of_conduction_states_at_300_K_per_cm3": 2.9e+20, "distance_to_the_next_conduction_band_of_its_spin_eV": 0.0, "hole_mass_mₑ": 4.6, "hole_masses_by_direction_mₑ": {"in the ab plane": 3.1, "along c": "over 50"}, "hole_density_of_states_mass_mₑ": 11, "effective_density_of_valence_states_at_300_K_per_cm3": 9.6e+20, "distance_to_the_next_valence_band_of_its_spin_eV": 0.06}, "structure": {"cell": {"a": 6.679, "c": 6.141}, "sites": [["Ti", "4a", 0, 0, 0], ["Nb", "4a", 0, 0, 0.4875], ["O", "8b", 0, 0.1983, 0.7401], ["O", "8b", 0, 0.203, 0.2629]], "relaxed_in": "r²SCAN+U (U = 1.4 eV on Ti)", "starting_structure": "a guess, made by putting other elements into another crystal's structure, and relaxing or resizing it with learned potentials"}, "ground_state": {"method": "r²SCAN+U", "program": "dft", "energy_above_hull_meV_per_atom": 0, "magnetic_order": "antiferromagnetic"}, "notes_on_the_results": {"notes": ["Holes: 3.11 mₑ in the ab plane and 64 along c, with a harmonic mean of 4.55. Their density-of-states mass, with all bands and valleys, is 11.4 mₑ. At the edge's own wavevector, the next band of its spin lies 0.16 eV lower. Among the states within 0.1 eV of the edge, that vertical distance falls to about 0.06 eV.", "The gap of these bands, 0.74 eV, is well under HSE06's, 1.49, but HSE06 can overstate the gaps of such compounds, so either may be the nearer.", "The magnetic cell is twice as large as the crystal's primitive cell. That folds the bands, so the next band can be the same one, brought from another wavevector."], "on_the_method": {"known_error": "We have no test on magnets or on bands as narrow as its holes', whose masses depend strongly on the functional and the U, and whose real carriers often hop as small polarons."}}, "run_times": {"this_property": ["r²SCAN+U single point with band energies, 7 runs (24 atoms, 384 k-points, spin-polarised): from 2.3 min (bands at 257 k-points) to 7.7 min (bands at 320 k-points) on 16 vCPUs, summing to 32 min.", "BoltzTraP2, band interpolation and Boltzmann transport (24 atoms, 12 bands, 832 irreducible k-points): 34 s on 4 vCPUs (Intel Xeon).", "Together these used 8.7 vCPU-hours."]}}